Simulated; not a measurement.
{"formula": "SrCu2(TeO3)2Cl2", "space_group": "P2_1", "property": "band gap and magnetic moments under pressure", "method": {"name": "r²SCAN, from cells of slightly less and more volume with the shape and atoms relaxed, at 0 K", "program": "dft", "known_error": "In our tests of r²SCAN on nine mostly stiff crystals without moments, the gap's dE/d ln V was on average 1.0 eV from the measured one and its dE/dP 7 meV per GPa, though a soft crystal's error per GPa can be many times that, and those tests say nothing of a magnet's slopes."}, "notes": ["The slopes leave out spin–orbit coupling, which can change them.", "The remaining notes are on the crystal's structure and ground state.", "r²SCAN can choose the wrong magnetic order, or give one to a crystal that really has none."], "caution": "The crystal's structure or ground state is in some doubt; see the notes after the results.", "values": {"gap_slope_with_pressure_meV_per_GPa": -30.0, "gap_slope_with_log_volume_eV": 1.52, "least_direct_gap_slope_with_log_volume_eV": 1.8, "log_moment_slope_with_log_volume": 0.09, "hydrostatic_bulk_modulus_GPa": 50.6}, "structure": {"cell": {"a": 7.229, "b": 7.299, "c": 8.277, "beta": 96.81}, "sites": [["Sr", "2a", 0.1265, 0, 0.0619], ["Cu", "2a", 0.318, 0.9882, 0.5854], ["Cu", "2a", 0.3599, 0.5068, 0.086], ["Te", "2a", 0.131, 0.6389, 0.3847], ["Te", "2a", 0.3526, 0.3648, 0.7673], ["Cl", "2a", 0.0988, 0.7536, 0.767], ["Cl", "2a", 0.45, 0.2697, 0.3783], ["O", "2a", 0.1286, 0.1738, 0.6246], ["O", "2a", 0.1429, 0.6243, 0.1581], ["O", "2a", 0.1916, 0.8893, 0.3867], ["O", "2a", 0.2014, 0.3394, 0.9405], ["O", "2a", 0.4596, 0.1253, 0.7586], ["O", "2a", 0.4621, 0.943, 0.0631]], "relaxed_in": "r²SCAN", "starting_structure": "a calculated one from the Materials Project"}, "ground_state": {"method": "r²SCAN", "program": "dft", "energy_above_hull_meV_per_atom": 0, "band_gap_eV": 1.3, "band_gap_with_spin_orbit_eV": 1.3, "magnetic_order": "ferrimagnetic"}, "notes_on_the_results": {"notes": ["With 2% less and more volume (steps of 0.02 in ln V), and the shape and atoms relaxed, in the same magnetic order, the pressure changes by +1.07 and −0.95 GPa, which is a bulk modulus of 50.6 GPa. Each 1% of volume changes a by 0.28%, b by 0.46% and c by 0.27%, and the angles too.", "The r²SCAN gap changes by −30 meV when squeezed and by +31 meV when stretched, so dE/d ln V is 1.52 eV and dE/dP is −30.0 meV per GPa.", "The least direct gap changes by −36 meV when squeezed and by +36 meV when stretched, so its dE/d ln V is 1.80 eV and its dE/dP is −35.6 meV per GPa.", "The integral of the spin density's size, which is 0.16 μB per atom, changes by −0.18% when squeezed and by +0.18% when stretched, so d ln m/d ln V is 0.09.", "The remaining notes are on the crystal's structure and ground state.", "Its opposed Cu moments are equal, as in an antiferromagnet, and it counts as ferrimagnetic only because no symmetry relates their sites.", "Without a U, the gap in r²SCAN of a compound with moments on an open d shell can be several times too narrow."]}, "run_times": {"this_property": ["r²SCAN relaxation in a fixed cell, 7 runs (26 atoms, 90 k-points, spin-polarised): from 88 s (3 steps) to 2.6 min (6 steps) on 16 vCPUs (AMD EPYC), summing to 15 min.", "r²SCAN single point with band energies, 3 runs (26 atoms, 90 k-points, bands at 37 k-points, spin-polarised): 58 to 65 s each on 16 vCPUs (AMD EPYC), summing to 3.1 min.", "Together these used 4.7 vCPU-hours."]}}